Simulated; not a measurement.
{"property": "hyperfine couplings of a paramagnetic defect, as ESR and ENDOR would see them", "host": "orthorhombic Si₂N₂O", "formula": "Si2N2O", "defect": "O on a site of N next to a vacancy of N", "symbol": "O_N–v_N", "charge": -1, "spin_S": "1/2", "method": "Every coupling is calculated by DFT, and not measured, in the plane-wave PAW program VASP 6.6.1 (a patched build), with the tensors as in Szász, Hornos, Marsman and Gali (Phys. Rev. B 88, 075202). Each is under its method's name: the screened hybrid HSE06; DD-PBE0, an unscreened hybrid with a share of 1/ε∞ = 0.311 of exact exchange (with ε∞ from r²SCAN in our DFT code); the meta-GGA r²SCAN; or the GGA PBEsol. With less exact exchange a trapped carrier tends to spread further. The cell has 160 sites, on r²SCAN's lattice from our DFT code, with the Γ point alone, a cutoff of 400 eV and the PAW files N, O and Si_GW. The starting structure and the spin came from an earlier search over sites, shapes and spins, in r²SCAN and HSE06 in our DFT code. HSE06 relaxed it at that spin, aiming at forces under 0.05 eV/Å. Each method was then made self-consistent at that one structure and spin, from HSE06's orbitals. The contact term includes VASP's perturbative term for the core's polarisation at N and O, which VASP finds with a GGA's potential in every method. It leaves out the frozen core's polarisation at Si. The calculation is scalar-relativistic, with no spin–orbit coupling, and so has no g shift and no orbital term. It has no vibrations either. Nuclear spins, moments and abundances are from EasySpin's table, after Stone (IAEA INDC(NDS)-0658 and 0650).", "lab_check": "For nuclei other than transition-metal guests' own, the method passed its check against 73 measured couplings of 45 centres: HSE06's median error in a coupling's size was 7%, with 65 within 30%. DD-PBE0's was 7%, r²SCAN's 10% and PBEsol's 19%. HSE06's median error in 16 measured quadrupole couplings' sizes was 8%, and 58 of 71 centres had the point group of their source's model. Signs weren't checked, and many of the measured values were read from abstracts or from others' tables. Another 8 measured centres have no finished calculation.", "known_error": "In tests in HSE06 on a few centres, the largest coupling of the atom with the most spin changed by up to 7% in a cell twice as large (5 centres, in SiC, AlN, Si₃N₄ and HfO₂), by up to 3% with a higher cutoff and finer grids (9 centres), and by under 1% when relaxed further (10). In the first two of those tests, weaker couplings changed by up to 11% and 6%. All of those were at the Γ point. For five more centres in smaller cells of InGaZnO₄, In₂O₃ and ZnO, three of them at a mean-value point, the higher cutoff and finer grids changed none by over 4%. In narrower gaps the spin reaches further, and the errors are larger: for Se⁺ in Si, in PBEsol, 512 sites on a mesh changed the nearest Si's coupling by about 20%, and a weaker one by over a factor of two. Each PAW file was tested on a few small radicals or free ions, against all-electron X2C in PySCF in the same functional, with the coupling's operator by our own code. Each isotope below has VASP's error in a for the worst test with s-like spin, and for the worst with pure p or d spin, whose a comes from polarisation alone, where there was such a test. Those errors are percentages of the all-electron HSE06 value, and a positive one lies on the side away from zero. With p or d spin, much of r²SCAN's and PBEsol's difference from HSE06 in a is this error in the core's treatment, so b and the atoms' spins compare the functionals more fairly. The field gradients weren't tested in that way. Quadrupole couplings of B, Zn, Ga, Ge and In may be somewhat off. Searching 61 defects again, with three times the random moves, found a lower state at 7 of their 183 stable charges (4%).", "definitions": "Couplings are for H = S·A·I, with the state's whole spin S, and include the sign of the isotope's magnetic moment. The isotropic part a is the contact term. The axial part b is half of the dipolar principal value of largest size, so an axial tensor has a + 2b along its axis and a − b across it. At g = 2, 28.0 MHz splits a line by 1 mT. Vzz is the electric field gradient's principal value of largest size, and η is |Vxx − Vyy|/|Vzz|. In the methods other than HSE06, b and Vzz are from the principal values whose axes lie nearest to HSE06's. An atom's spin is the net spin, in electrons, of all the space that is nearer to it than to any other atom, so a vacancy's is shared among its neighbours. The parts by angular momentum are those within its PAW sphere, which misses much of a diffuse orbital and can take in some of a neighbour's. Places are in Å from the defect's middle. They and the axes are in the Cartesian frame of the primitive cell below. A small v is a vacancy.", "structure_in_HSE06": {"in_words": "One O lies on a 3-fold site of N, with 2 Si at 1.63 to 1.65 Å. A 3-fold site of N is empty, 3.09 Å from the O. Of the host's other atoms, these have drawn together: Si–Si from 2.96 to 2.36 Å and Si–Si from 2.94 to 2.25 Å. A host's atom between the sites, with an empty site beside it, has sometimes just swung aside, with its bonds whole.", "atoms_as_element_x_y_z_spin": ["O -0.33 -0.81 1.28 0.03", "Si 0.66 0.98 -0.31 0.34", "Si -0.45 -0.43 -1.85 0.21", "Si -0.62 -0.50 2.85 0.00", "Si -0.64 -2.19 0.44 0.00", "Si 0.88 2.50 -1.96 0.07"]}, "spin_on_all_atoms_by_element": {"HSE06": {"N": 0.2, "O": 0.11, "Si": 0.69}, "DD-PBE0": {"N": 0.2, "O": 0.11, "Si": 0.69}, "r²SCAN": {"N": 0.2, "O": 0.11, "Si": 0.69}, "PBEsol": {"N": 0.2, "O": 0.12, "Si": 0.68}}, "isotopes": {"¹⁷O": {"I": "5/2", "γ/2π_MHz/T": -5.774, "Q_barn": -0.0256, "natural_abundance_percent": 0.038, "tests_on_radicals": {"with s-like spin": {"all_electron_a_in_HSE06_MHz": -275, "VASP's_error_percent": {"HSE06": 3, "r²SCAN": 15, "PBEsol": 6}}, "with pure p spin": {"all_electron_a_in_HSE06_MHz": -58.8, "VASP's_error_percent": {"HSE06": 5, "r²SCAN": 69, "PBEsol": 19}}, "VASP's_error_in_b_in_HSE06_percent": 2}}, "²⁹Si": {"I": "1/2", "γ/2π_MHz/T": -8.465, "natural_abundance_percent": 4.6832, "tests_on_radicals": {"with s-like spin": {"all_electron_a_in_HSE06_MHz": -416, "VASP's_error_percent": {"HSE06": 1, "r²SCAN": -5, "PBEsol": 2}}, "with pure p spin": {"all_electron_a_in_HSE06_MHz": -145, "VASP's_error_percent": {"HSE06": 3, "r²SCAN": -15, "PBEsol": 8}}, "VASP's_error_in_b_in_HSE06_percent": -1}}, "¹⁴N": {"I": "1", "γ/2π_MHz/T": 3.078, "Q_barn": 0.02044, "natural_abundance_percent": 99.632, "tests_on_radicals": {"with s-like spin": {"all_electron_a_in_HSE06_MHz": 127, "VASP's_error_percent": {"HSE06": 2, "r²SCAN": 13, "PBEsol": 5}}, "with pure p spin": {"all_electron_a_in_HSE06_MHz": 26.2, "VASP's_error_percent": {"HSE06": 6, "r²SCAN": 67, "PBEsol": 22}}, "VASP's_error_in_b_in_HSE06_percent": 3}}}, "about_the_shells": "No symmetry was imposed on the runs. The approximate point group has those of the crystal's operations that keep the nearby atoms within 0.07 Å (0.2 Å in a flexible network, if its bonds match), and the main spins and their couplings within 15%, in HSE06 or on a mesh if one was run. Spins and tensors are averaged over it, since the supercell and its k-point often have less symmetry than the defect. Where they split like nuclei by more than that, the group found is too low. A shell is the nuclei of one element that lie about as far from the defect's middle and whose principal values match within about 5% of the largest, by symmetry or by chance. Its values are their mean, and its place, neighbours and axis are those of one of them. Only the defect's own atoms, those with the most spin and the most strongly coupled are given, and none that lies nearly as close to the defect's image in the next cell. The values are for one frozen structure, whose spin can be gathered on fewer atoms than ESR finds. A real centre that hops or tunnels between like distortions shows their average, and one on another of the host's sites may differ.", "approximate_point_group": "C1", "shells": [{"nucleus": "¹⁷O", "count": 1, "role": "the defect's own", "place_Å": "-0.33 -0.81 1.28", "from_the_nearest_atom_with_the_most_spin_Å": 2.59, "neighbours": "2 Si at 1.63 to 1.65 Å", "spin_on_each_atom": {"HSE06": 0.025, "DD-PBE0": 0.025, "r²SCAN": 0.024, "PBEsol": 0.025}, "spin_in_its_sphere_in_HSE06": {"s": 0.003, "p": 0.007}, "isotropic_a_MHz": {"HSE06": -28.2, "DD-PBE0": -28.2, "r²SCAN": -27.5, "PBEsol": -28.0}, "core's_part_of_a_in_HSE06_MHz": 0.71, "axial_b_MHz": {"HSE06": -1.74, "DD-PBE0": -1.75, "r²SCAN": -1.8, "PBEsol": -1.69}, "principal_values_in_HSE06_MHz": [-31.7, -26.6, -26.4], "axis_of_b_in_HSE06": "0.10 -0.59 0.80", "quadrupole_coupling_eQVzz/h_MHz": {"HSE06": -5.1, "DD-PBE0": -5.14, "r²SCAN": -4.93, "PBEsol": -4.8}, "η_in_HSE06": 0.54}, {"nucleus": "²⁹Si", "count": 1, "role": "the one with the most spin in HSE06", "place_Å": "0.66 0.98 -0.31", "neighbours": "1 O at 1.70 Å, 1 N at 1.88 Å and 2 Si at 2.25 to 2.36 Å", "spin_on_each_atom": {"HSE06": 0.336, "DD-PBE0": 0.339, "r²SCAN": 0.338, "PBEsol": 0.314}, "spin_in_its_sphere_in_HSE06": {"s": 0.049, "p": 0.067, "d": 0.024}, "isotropic_a_MHz": {"HSE06": -462, "DD-PBE0": -465, "r²SCAN": -436, "PBEsol": -427}, "axial_b_MHz": {"HSE06": -24.7, "DD-PBE0": -25.1, "r²SCAN": -25.6, "PBEsol": -22.4}, "principal_values_in_HSE06_MHz": [-511, -442, -432], "axis_of_b_in_HSE06": "0.97 -0.14 -0.19"}, {"nucleus": "²⁹Si", "count": 1, "place_Å": "-0.45 -0.43 -1.85", "from_the_nearest_atom_with_the_most_spin_Å": 2.36, "neighbours": "1 O at 1.68 Å, 2 N at 1.76 to 1.80 Å and 1 Si at 2.36 Å", "spin_on_each_atom": {"HSE06": 0.211, "DD-PBE0": 0.211, "r²SCAN": 0.204, "PBEsol": 0.201}, "spin_in_its_sphere_in_HSE06": {"s": 0.017, "p": 0.037, "d": 0.018}, "isotropic_a_MHz": {"HSE06": -154, "DD-PBE0": -153, "r²SCAN": -142, "PBEsol": -149}, "axial_b_MHz": {"HSE06": -17.6, "DD-PBE0": -17.9, "r²SCAN": -18.0, "PBEsol": -15.7}, "principal_values_in_HSE06_MHz": [-190, -141, -133], "axis_of_b_in_HSE06": "0.91 0.38 -0.20"}, {"nucleus": "¹⁴N", "count": 1, "place_Å": "0.29 2.17 1.08", "from_the_nearest_atom_with_the_most_spin_Å": 1.88, "neighbours": "3 Si at 1.69 to 1.88 Å", "spin_on_each_atom": {"HSE06": 0.075, "DD-PBE0": 0.075, "r²SCAN": 0.075, "PBEsol": 0.073}, "spin_in_its_sphere_in_HSE06": {"s": 0.02, "p": 0.035}, "isotropic_a_MHz": {"HSE06": 62.5, "DD-PBE0": 62.5, "r²SCAN": 64.0, "PBEsol": 60.8}, "core's_part_of_a_in_HSE06_MHz": -1.36, "axial_b_MHz": {"HSE06": 2.62, "DD-PBE0": 2.65, "r²SCAN": 2.65, "PBEsol": 2.48}, "principal_values_in_HSE06_MHz": [67.7, 60.0, 59.8], "axis_of_b_in_HSE06": "0.19 0.67 0.71", "quadrupole_coupling_eQVzz/h_MHz": {"HSE06": -2.08, "DD-PBE0": -2.1, "r²SCAN": -1.98, "PBEsol": -1.96}, "η_in_HSE06": 0.45}, {"nucleus": "²⁹Si", "count": 1, "place_Å": "0.65 2.27 2.73", "from_the_nearest_atom_with_the_most_spin_Å": 3.31, "neighbours": "1 O at 1.64 Å and 3 N at 1.69 to 1.75 Å", "spin_on_each_atom": {"HSE06": 0.021, "DD-PBE0": 0.02, "r²SCAN": 0.022, "PBEsol": 0.023}, "spin_in_its_sphere_in_HSE06": {"s": 0.006, "p": 0.008, "d": 0.002}, "isotropic_a_MHz": {"HSE06": -59.7, "DD-PBE0": -57.8, "r²SCAN": -64.3, "PBEsol": -66.0}, "axial_b_MHz": {"HSE06": -3.33, "DD-PBE0": -3.29, "r²SCAN": -3.52, "PBEsol": -3.4}, "principal_values_in_HSE06_MHz": [-66.4, -56.5, -56.3], "axis_of_b_in_HSE06": "0.15 -0.43 0.89"}, {"nucleus": "¹⁴N", "count": 1, "place_Å": "-0.21 -0.60 -3.63", "from_the_nearest_atom_with_the_most_spin_Å": 3.77, "neighbours": "3 Si at 1.71 to 1.80 Å", "spin_on_each_atom": {"HSE06": 0.055, "DD-PBE0": 0.055, "r²SCAN": 0.054, "PBEsol": 0.054}, "spin_in_its_sphere_in_HSE06": {"s": 0.01, "p": 0.023}, "isotropic_a_MHz": {"HSE06": 32.0, "DD-PBE0": 31.9, "r²SCAN": 32.5, "PBEsol": 31.7}, "core's_part_of_a_in_HSE06_MHz": -1.21, "axial_b_MHz": {"HSE06": 1.94, "DD-PBE0": 1.96, "r²SCAN": 1.97, "PBEsol": 1.85}, "principal_values_in_HSE06_MHz": [35.9, 30.2, 29.9], "axis_of_b_in_HSE06": "0.48 0.20 0.85", "quadrupole_coupling_eQVzz/h_MHz": {"HSE06": -2.3, "DD-PBE0": -2.32, "r²SCAN": -2.22, "PBEsol": -2.16}, "η_in_HSE06": 0.08}, {"nucleus": "²⁹Si", "count": 1, "place_Å": "-0.59 -2.07 -4.41", "from_the_nearest_atom_with_the_most_spin_Å": 5.26, "neighbours": "1 O at 1.63 Å and 3 N at 1.71 to 1.73 Å", "spin_on_each_atom": {"HSE06": 0.013, "DD-PBE0": 0.013, "r²SCAN": 0.013, "PBEsol": 0.015}, "spin_in_its_sphere_in_HSE06": {"s": 0.003, "p": 0.005, "d": 0.002}, "isotropic_a_MHz": {"HSE06": -29.7, "DD-PBE0": -28.6, "r²SCAN": -29.8, "PBEsol": -33.0}, "axial_b_MHz": {"HSE06": -2.07, "DD-PBE0": -2.04, "r²SCAN": -2.11, "PBEsol": -2.12}, "principal_values_in_HSE06_MHz": [-33.8, -27.7, -27.5], "axis_of_b_in_HSE06": "-0.05 1.00 0.04"}, {"nucleus": "²⁹Si", "count": 1, "place_Å": "0.88 2.50 -1.96", "from_the_nearest_atom_with_the_most_spin_Å": 2.25, "neighbours": "1 O at 1.65 Å, 2 N at 1.75 to 1.77 Å and 1 Si at 2.25 Å", "spin_on_each_atom": {"HSE06": 0.072, "DD-PBE0": 0.071, "r²SCAN": 0.071, "PBEsol": 0.075}, "spin_in_its_sphere_in_HSE06": {"s": -0.002, "p": 0.004, "d": 0.011}, "isotropic_a_MHz": {"HSE06": 23.5, "DD-PBE0": 24.6, "r²SCAN": 24.0, "PBEsol": 18.0}, "axial_b_MHz": {"HSE06": -2.98, "DD-PBE0": -2.88, "r²SCAN": -3.27, "PBEsol": -3.15}, "principal_values_in_HSE06_MHz": [27.9, 25.1, 17.5], "axis_of_b_in_HSE06": "-0.50 0.72 0.48"}], "agreement_between_methods": {"about": "Each is against HSE06. The overlap is 1 − Σ|s − s′|/Σ(|s| + |s′|) over all atoms, and is 1 where their spins are the same. The counts and the mean are over the shells above that have a principal value of 5 MHz or more in HSE06, and the mean is of the changes' sizes, in the principal value whose axis lies nearest to that of HSE06's largest.", "DD-PBE0": {"overlap_of_the_atoms'_spins": 0.99, "shells_with_the_same_sign_of_a": "8 of 8", "same_strongest_shell": true, "mean_change_in_the_largest_principal_value_percent": 1}, "r²SCAN": {"overlap_of_the_atoms'_spins": 0.99, "shells_with_the_same_sign_of_a": "8 of 8", "same_strongest_shell": true, "mean_change_in_the_largest_principal_value_percent": 3}, "PBEsol": {"overlap_of_the_atoms'_spins": 0.97, "shells_with_the_same_sign_of_a": "8 of 8", "same_strongest_shell": true, "mean_change_in_the_largest_principal_value_percent": 7}}, "host_crystal": {"space_group": "Cmc2_1", "primitive_cell_Å": ["0.0000 0.0000 4.8559", "4.4423 2.7505 0.0000", "-4.4423 2.7505 0.0000"], "supercell_matrix": [[-2, 2, 1], [-2, -2, -1], [0, -2, 1]], "nearest_image_Å": 13.5}, "run_times": ["a rough start in PBEsol or PBEsol+U, an HSE06 relaxation, and the couplings in HSE06 and then in the three other methods, in VASP (159 atoms): 3,787 s on 16 vCPUs (AMD EPYC)."]}